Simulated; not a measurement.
{"formula": "PrCoSi", "space_group": "P4/nmm", "property": "electric field gradients and quadrupole couplings", "method": {"name": "r²SCAN", "program": "our DFT code", "known_error": "In our tests on 74 crystals, none a known magnet or with a U, 83 quadrupole couplings lay typically 10% from the measured ones, but small ones can be far off, and in four salts with nearly degenerate d orbitals Fe's Mössbauer splittings were mostly 1.6 to 3 times too large."}, "notes": ["The gradients are for atoms at rest. Vzz is the tensor's principal value of largest size. A coupling is the size of eQVzz/h, for the isotope's tabulated quadrupole moment Q (Stone, IAEA, INDC(NDS)-0833, 2021).", "The gradients are those of the magnetic state, whose order, uneven filling of the orbitals or slight distortion can give a site a gradient or an asymmetry that the structure's symmetry forbids. Where it makes a site's atoms differ, the largest is given. An NQR line leaves out the hyperfine field of that order, which would split it.", "In our tests on five metals of lanthanides with 4f in the core, each relaxed in both codes, our DFT code's and VASP's gradients at atoms other than the lanthanide and Pt differed by up to a quarter, and small ones and their asymmetries by more.", "Any hyperfine field from the 4f moments of Pr is left out.", "The remaining notes are on the crystal's structure and ground state.", "Pr is calculated as trivalent, with its 4f electrons held in the core, so their moment and levels are left out. Its PAW file is pslibrary's, regenerated with an added f projector that was set by agreement with VASP.", "r²SCAN can give a metal moments that are too large, or that the real one lacks, and can choose the wrong order."], "caution": "Some of these results are doubtful; see the notes after them.", "values": {"sites": {"Pr": {"Vzz_1e21_V_per_m2": null}, "Co": {"Vzz_1e21_V_per_m2": -5.04, "asymmetry": 0.7, "Vzz_axis": "along c", "isotope": "59Co", "quadrupole_coupling_size_MHz": 51.2, "highest_NQR_line_MHz": 10.4}, "Si": {"Vzz_1e21_V_per_m2": 1.2, "asymmetry": 0.31}}}, "structure": {"origin_choice": 2, "cell": {"a": 4.035, "c": 7.185}, "sites": [["Pr", "2c", 0.25, 0.25, 0.3088], ["Co", "2a", 0.75, 0.25, 0], ["Si", "2c", 0.25, 0.25, 0.838]], "relaxed_in": "r²SCAN", "starting_structure": "a calculated one from the Materials Project"}, "ground_state": {"method": "r²SCAN", "program": "our DFT code", "energy_above_hull_meV_per_atom": 0, "magnetic_order_without_4f_moments": "antiferromagnetic"}, "notes_on_the_results": {"notes": ["In 10²¹ V/m², Vzz comes out as +2.55 (asymmetry 0.35) at Pr. That isn't given as a value, since the 4f electrons are frozen as a round shell, which leaves out their own gradient.", "By Löwdin's projections, Co's d orbitals hold 7.93 electrons, and dxy + dx²−y² − (dxz + dyz)/2 − dz² is −0.17, with z along the axis of Vzz. These counts move charge from anions to cations, so they compare only between sites with like neighbours, and to about 0.03 electron. A positive imbalance makes Vzz more positive, but uneven p orbitals, which aren't counted, often outweigh it.", "At Si, a coarser mesh of k-points may change the gradient by up to a quarter, or by 0.04 × 10²¹ V/m² where it is small.", "The remaining notes are on the crystal's structure and ground state.", "Learned potentials relaxed some other structures of this formula and put them higher, and DFT didn't calculate them, so one may still be lower.", "In its magnetic order, a distortion strains the crystal by up to 0.9%, which is averaged out in the structure that is given."]}, "run_times": {"this_property": ["Our DFT code, r²SCAN single point with electric field gradients, 2 runs (12 atoms, spin-polarised): 34 s (360 k-points) and 83 s (768 k-points) on 16 vCPUs (AMD EPYC).", "Our DFT code, r²SCAN single point (12 atoms, 400 k-points, spin-polarised): 51 s on 16 vCPUs (AMD EPYC).", "Together these used 45 vCPU-minutes."]}}